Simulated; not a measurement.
{"formula": "InSb", "space_group": "F-43m", "property": "the thermal expansion, the Grüneisen parameter, and the volume and bulk modulus when warm", "method": {"name": "quasi-harmonic phonons, starting from the crystal as relaxed in r²SCAN+rVV10", "program": "The DFT code; the learned potential PET-OMAD; the learned potential PET-MAD; the learned potential PET-OMat", "settings": {"functional": "PBEsol", "axes": false}, "run_in": "PBEsol", "by_quantity": ["bulk modulus: PBEsol, Reuss's bound at 300 K, on the crystal relaxed again in that", "Grüneisen parameter, linear thermal expansion: PBEsol, quasi-harmonic to first order, at 300 K, on the crystal relaxed again in that", "heat capacity: PBEsol, quasi-harmonic to first order, at constant pressure, with the electrons' part, if any, at 300 K, on the crystal relaxed again in that", "mean linear thermal expansion: PBEsol, quasi-harmonic to first order, on the crystal relaxed again in that"], "in_general": "Phonons at a few wavevectors are calculated with the crystal pulled and pushed, after relaxing it in the chosen functional. Grüneisen's relation gives the expansion, at the volume of 0 K. Further anharmonicity and magnetic disorder are left out. For 50 simple crystals at 300 K, PBEsol and r²SCAN were typically 5–10% off measurement, and one time in ten a quarter off (Adachi, 2009; Corruccini and Gniewek, 1961; others). The DFT code gives the forces and stresses. Our own scripts take the compliance and the phonons by finite differences, and sum over the modes. Learned potentials, on structures that they relaxed, usually guide the choice of wavevectors and swelling.", "caveats": ["Learned potentials only chose its wavevectors and screened its stability.", "This first-order formula was chosen here over the full quasi-harmonic one because it matched measured expansions better, and this crystal may have been among those compared."]}, "values": {"mean_linear_thermal_expansion_at_300_K_by_PBEsol_in_10⁻⁶/K": 5.3, "mean_linear_thermal_expansion_from_300_to_1000_K_by_PBEsol_in_10⁻⁶/K": 5.6, "mean_Grüneisen_parameter_at_300_K_by_PBEsol": 0.58, "thermal_pressure_coefficient_at_300_K_by_PBEsol_in_MPa/K": 0.67, "Reuss_bulk_modulus_at_300_K_by_PBEsol_in_GPa": "41.8 (and 42.8 at 0 K without vibrations)", "heat_capacity_at_constant_pressure_at_300_K_by_PBEsol_in_J/(K·mol_of_atoms)": 24.3, "volume_at_300_K_with_vibrations_by_PBEsol_in_Å³_per_atom": "34.81 (and 34.63 without them)", "mean_linear_thermal_expansion_at_300_K_in_the_full_quasi-harmonic_approximation_by_PBEsol_in_10⁻⁶/K": 5.5, "share_of_the_positive_part_of_the_expansion_at_300_K_that_modes_with_a_negative_Grüneisen_parameter_cancel_by_PBEsol_in_%": 39}, "structure": {"cell": {"a": 6.522}, "sites": [["In", "4a", 0, 0, 0], ["Sb", "4c", 0.25, 0.25, 0.25]], "relaxed_in": "r²SCAN+rVV10", "starting_structure": "a measured one from the Crystallography Open Database"}, "notes_on_the_results": {"notes": ["Thermal expansion, quasi-harmonic to first order, in the DFT code with PBEsol, after relaxing the crystal again in that method, to 34.63 Å³ per atom. There it has lost its gap, so these are the phonons of another electronic state. The phonons are frozen waves at 6 special wavevectors, in supercells of up to 12 atoms, with the crystal pulled and pushed by up to 0.8%. The wavevectors were chosen by the learned potentials PET-OMAD and PET-MAD, which give 7.1 and 4.9 × 10⁻⁶/K for the mean coefficient, on structures that the potentials relaxed and DFT didn't. In our tests such a set typically missed a denser one's mean coefficient by 1%, and one time in ten by 4%.", "At 300 K the mean linear coefficient is 5.3 × 10⁻⁶/K. The mean coefficient is 2.8 at 100 K, 4.8 at 200 K, 5.5 at 400 K, 5.6 at 500 K, 5.7 at 700 K, 5.7 at 1000 K and 5.8 at 1300 K, and averages 5.6 from 300 to 1000 K. The modes and the stiffness are kept as at 0 K, so a real crystal's coefficient usually rises further when hot.", "At 300 K the coefficient is the mean Grüneisen parameter, 0.58, times the heat capacity, 1.16 J/(K cm³), over three times the bulk modulus, 42.3 GPa by Reuss's bound, all at the volume that zero-point motion gives at 0 K. The first two multiply to the thermal pressure coefficient, by which the pressure rises at fixed volume: 0.67 MPa/K. The full quasi-harmonic approximation, which lets the crystal soften as it swells and here, as a simplification, takes each frequency as a straight line in the strain, gives 5.5 × 10⁻⁶/K, which is no surer.", "The lowest third of the modes, at 42 cm⁻¹ on average and with 55% of their kinetic energy on In, have a Grüneisen parameter of −1.02, and add −3.2 × 10⁻⁶/K to the mean coefficient. For the middle third (129 cm⁻¹, 50% on In) those are 1.26 and 3.8, and for the highest (171 cm⁻¹, 55% on Sb) 1.55 and 4.6. In our test, a finer set of wavevectors typically moved such a parameter by under 0.1, but by up to 0.4, and a frequency by up to 6%.", "Modes with a negative Grüneisen parameter, which stiffen as the crystal swells, take 3.4 × 10⁻⁶/K from the mean coefficient, which is 39% of what the rest adds. They lie at 40 cm⁻¹ on average, with 55% of their kinetic energy on In.", "Zero-point motion changes the static crystal's volume by +0.27%, and warming to 300 K by a further +0.28%, which makes 34.81 Å³ per atom. That takes the bulk modulus from the static crystal's 42.8 GPa to 41.8. The heat capacity at 300 K is 24.2 J/(K·mol of atoms) at constant volume, and 24.3 at constant pressure.", "The calculated modes' frequencies follow, in cm⁻¹ at the volume of 0 K, with each one's Grüneisen parameter under an even pressure in brackets. At q = (1/6, 1/6, 1/6), which stands for 7.4% of the zone: 2 × 22 (−0.59), 54 (1.25), 2 × 171 (1.41), 178 (1.29). At L, which stands for 3.7% of the zone: 2 × 31 (−2.54), 124 (0.60), 154 (1.77), 2 × 171 (1.55). At q = (1/2, 1/6, 1/6), which stands for 22.2% of the zone: 35 (−1.32), 43 (−0.26), 86 (1.20), 164 (1.50), 168 (1.57), 174 (1.34). At q = (1/2, 1/2, 1/6), which stands for 22.2% of the zone: 37 (−1.39), 49 (−0.41), 105 (1.00), 153 (1.56), 169 (1.56), 174 (1.53). At q = (5/6, 1/6, 1/6), which stands for 22.2% of the zone: 38 (−2.57), 49 (−1.05), 121 (1.31), 150 (1.33), 168 (1.70), 172 (1.65). At q = (5/6, 1/2, 1/6), which stands for 22.2% of the zone: 46 (−0.99), 56 (−0.55), 116 (1.17), 141 (1.51), 168 (1.70), 174 (1.61). Here q is in the reciprocal axes of the conventional cell.", "In DFT the crystal is stable at the wavevectors that were calculated, near the volume that zero-point motion gives it, and hasn't been tested elsewhere. The electrons are smeared by 0.25 eV, which can hide an instability that comes from states near the Fermi level. The crystal is stable throughout the zone in the learned potentials PET-OMAD, PET-MAD and PET-OMat, on structures that the potentials relaxed and DFT didn't. Left out are defects, melting and other changes of phase, and any anharmonicity beyond the modes' shift with strain."], "on_the_method": {"caveats": ["The wavevectors were chosen by the learned potentials PET-OMAD and PET-MAD, which give 7.1 and 4.9 × 10⁻⁶/K for the mean coefficient, on structures that the potentials relaxed and DFT didn't. In our tests such a set typically missed a denser one's mean coefficient by 1%, and one time in ten by 4%.", "For the middle third (129 cm⁻¹, 50% on In) those are 1.26 and 3.8, and for the highest (171 cm⁻¹, 55% on Sb) 1.55 and 4.6. In our test, a finer set of wavevectors typically moved such a parameter by under 0.1, but by up to 0.4, and a frequency by up to 6%."]}}, "run_times": {"this_calculation": ["PBEsol single point, 45 runs: from 1 s (2 atoms, 5×5×5 k-mesh) to 58 s (12 atoms, 100 k-points) on 4 vCPUs (Intel Xeon), summing to 27 min.", "PBEsol relaxation, 2 runs (2 atoms): 6 s (15×15×15 k-mesh, 2 steps) and 9 s (11×11×11 k-mesh, 4 steps) on 4 vCPUs (Intel Xeon).", "The learned potential PET-OMAD, relaxation, and quasi-harmonic phonons in supercells (2-atom unit cell): 31 s on 4 vCPUs (AMD EPYC).", "The learned potential PET-MAD, relaxation, and quasi-harmonic phonons in supercells (2-atom unit cell): 38 s on 4 vCPUs (AMD EPYC).", "The learned potential PET-OMat, relaxation, and quasi-harmonic phonons in supercells (2-atom unit cell): 30 s on 4 vCPUs (AMD EPYC).", "Together these used 1.9 vCPU-hours."]}}